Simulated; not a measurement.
{"formula": "PaZrMoO6", "space_group": "P-31c", "property": "altermagnetism and spin splitting", "method": {"name": "r²SCAN+U (U = 2.7 eV on Mo)", "program": "our DFT code", "known_error": "Its classing of a given order agreed with a second analysis for all 137 antiferromagnets in our tests, and r²SCAN overstated the largest splitting by 40% in the one metal that we set against photoemission (Yang et al., arXiv:2405.12575)."}, "notes": ["These values belong to the calculated collinear order, which may well not be the real one, and another order would have others.", "In the calculated order, spins are opposed in all of the Mo–Mo pairs at 4.35 Å and in none at 5.62 Å. The real crystal's pattern can be another.", "The remaining notes are on the crystal's structure and ground state.", "Few compounds of Pa have been made, so a missing competing phase is likelier than usual.", "In r²SCAN+U, our DFT code puts Mo₂O₃, of which our lists have no measured sample, 0.2 eV per Mo below a mixture of Mo and MoO₂, with the metal at its fitted energy. VASP, whose U acts on other orbitals, puts it 0.1 eV above. So the energy of a reaction in which trivalent Mo changes its valence is unsure by a few tenths of an eV per Mo, which can bear on the energy above the hull.", "The gap in r²SCAN+U may be too narrow, but a U on Mo or W can also open a gap in a crystal that is really a metal.", "r²SCAN+U can choose the wrong magnetic order, or give one to a crystal that really has none."], "caution": "Some of these results are doubtful; see the notes after them.", "structure": {"cell": {"a": 5.62, "c": 8.694}, "sites": [["Pa", "2c", "1/3", "2/3", 0.25], ["Zr", "2d", "2/3", "1/3", 0.25], ["Mo", "2b", 0, 0, 0], ["O", "12i", 0.0107, 0.3401, 0.629]], "relaxed_in": "r²SCAN+U (U = 2.7 eV on Mo)", "starting_structure": "a calculated one from the Alexandria database"}, "values": {"is_altermagnet": true, "largest_spin_moment_within_a_sphere_μB": 1.86, "wave_type": "g", "mean_splitting_in_the_top_1_eV_of_filled_states_eV": 0.013, "mean_splitting_in_the_bottom_1_eV_of_empty_states_eV": 0.011, "largest_splitting_in_those_filled_states_eV": 0.069, "is_clearly_below_other_sorts_of_order": false, "best_other_order_less_best_altermagnet_meV_per_magnetic_atom": 0.1}, "ground_state": {"method": "r²SCAN+U", "program": "our DFT code", "energy_above_hull_meV_per_atom": 173, "magnetic_order": "antiferromagnetic"}, "notes_on_the_results": {"notes": ["It is an altermagnet, of g-wave type. No translation or inversion takes one spin's atoms to the other's, but a twofold rotation does. So the two spins' bands are split, with a sign that changes across four surfaces through Γ. Of the orders that were searched, the best that isn't an altermagnet lies within 0.5 meV per Mo of it, which is too close to rank. That compares the best order of each sort on the structure and k-points of the search's rougher runs, and so leaves out what each gains by relaxing. An order that alternates from cell to cell is no altermagnet. For each of the 3 distinct ways to double the cell, the one that is most like this order was also run, with no atom moved from this order's own relaxed structure. The lowest of those, which alternates across the (100) planes, lies within 0.5 meV per Mo of it, which is too close to rank. The energy that is given for the best other order counts the lowest of the doubled cells too.", "The splittings leave out spin–orbit coupling, and are between each band and the same band of the other spin at its k-point. A mean splitting is over a mesh of 1,009 k-points that is skewed to keep off the planes where symmetry allows no splitting. The largest splitting found in the top 1 eV of the filled states is 0.069 eV, between −0.30 and −0.23 eV from the valence top, at a point near k = (0.29, 0.1, 0.31). Bands are paired in order of energy, which understates a splitting where they cross. Here k is in the reciprocal axes of the conventional cell."]}, "run_times": {"this_property": ["Our DFT code, r²SCAN+U single point with band energies, 2 runs (18 atoms, 245 k-points, bands at 252 k-points, spin-polarised): 52 to 63 s each on 16 vCPUs (Intel Xeon).", "Our DFT code, r²SCAN+U single point, 4 runs (spin-polarised): from 15 s (18 atoms, 96 k-points) to 61 s (36 atoms, 48 k-points) on 16 vCPUs (Intel Xeon), summing to 2.7 min.", "Together these used 74 vCPU-minutes."]}}